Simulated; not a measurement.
{"formula": "Rb2Bi(IO3)5", "space_group": "Aem2", "property": "refractive index and optical absorption", "method": {"name": "r²SCAN with spin–orbit coupling, by independent particles, with the shift that would give HSE06's gap without the coupling, and without excitons, local fields or phonons", "program": "dft", "known_error": "In our tests it missed 15 measured gaps of compounds of Tl, Pb or Bi by 0.4 eV on average, mostly too low, and eight refractive indices were 4% too high."}, "notes": ["Each transition is smeared by 0.1 eV, which limits how well an onset is placed.", "The remaining notes are on the crystal's structure and ground state.", "With spin–orbit coupling a gap in r²SCAN is usually too narrow, so it needn't be nearer the real one than the gap without."], "caution": "The crystal's structure or ground state is in some doubt; see the notes after the results.", "values": {"refractive_index_at_long_wavelengths": 1.99, "electronic_permittivity": 3.96, "refractive_index_at_589_nm": 2.05, "refractive_index_at_589_nm_by_polarisation": {"along a": 2.04, "along b": 2.09, "along c": 2.03}, "birefringence_at_long_wavelengths": 0.049, "birefringence_at_589_nm": 0.056, "abbe_number": 21, "onset_of_direct_absorption_at_1_per_μm_eV": 4.07, "onset_above_band_gap_eV": 0.12, "onset_of_direct_absorption_at_10_per_μm_eV": 4.36, "direct_absorption_at_589_nm_per_μm": 0, "efficiency_of_an_ideal_solar_cell_0.5_μm_thick_by_direct_absorption_percent": 0.0}, "structure": {"cell": {"a": 8.251, "b": 23.518, "c": 8.299}, "sites": [["Rb", "4a", 0, 0, 0], ["Rb", "4c", 0.4777, 0.25, 0.0111], ["Bi", "4b", 0.5, 0, 0.4098], ["I", "4c", 0.0565, 0.25, 0.4608], ["I", "8d", 0.2394, 0.134, 0.7696], ["I", "8d", 0.2708, 0.1065, 0.2589], ["O", "4c", 0.0984, 0.25, 0.677], ["O", "8d", 0.0658, 0.0813, 0.2434], ["O", "8d", 0.1868, 0.1647, 0.9635], ["O", "8d", 0.1947, 0.1929, 0.4072], ["O", "8d", 0.2832, 0.0619, 0.8388], ["O", "8d", 0.3141, 0.0816, 0.464], ["O", "8d", 0.3788, 0.0425, 0.1773], ["O", "8d", 0.4416, 0.1632, 0.7517]], "relaxed_in": "r²SCAN", "starting_structure": "a measured one from the Crystallography Open Database"}, "ground_state": {"method": "r²SCAN", "program": "dft", "energy_above_hull_meV_per_atom": 0, "magnetic_order": "none"}, "notes_on_the_results": {"notes": ["Every transition is moved up by 0.85 eV, which without the coupling would make the least direct gap 4.31 eV, as in HSE06. The coupling narrows r²SCAN's least direct gap by 0.34 eV, to 3.12 eV, which the shift makes 3.97 eV. It narrows r²SCAN's band gap by 0.33 eV, and the same change turns the 4.29 eV in HSE06 into 3.95 eV.", "Some polarisation reaches 1 per μm at 4.03 eV, and at 4.12 eV all of them do, a spread of 0.10 eV. By axis, it is first reached at 4.03 eV along a, 4.08 eV along b and 4.12 eV along c.", "Up to 11 eV, the mean ε₂, smoothed by 0.1 eV, has a peak of 5.0 at 6.6 eV.", "Without the coupling, by the same functional and shift, absorption would reach 1 per μm at 4.40 eV, which is 0.11 eV above its band gap of 4.29 eV; the spread between polarisations would be 0.14 eV; the index at 589 nm would be 2.03; the Abbe number would be 23.1; a film's efficiency would be 0.0%.", "The remaining notes are on the crystal's structure and ground state.", "The ground state's band edges weren't searched for again with spin–orbit coupling, so its gap with that may be too wide.", "Without spin–orbit coupling, a wide gap in r²SCAN of an oxide of Bi is typically within about 10% of the measured edge of absorption."]}, "run_times": {"this_property": ["HSE06 single point with band energies (46 atoms, 15 k-points, bands at 6 k-points): 2.6 min on 32 vCPUs (Intel Xeon).", "r²SCAN+SOC single point with band energies (46 atoms, 15 k-points, with a search for the band edges over many further k-points): 2.6 min on 16 vCPUs (Intel Xeon).", "r²SCAN+SOC single point with independent-particle optics (46 atoms, 36 k-points, 288-point k-mesh for the optics, 736 bands): 17 min on 16 vCPUs (AMD EPYC).", "r²SCAN single point with independent-particle optics, 2 runs (46 atoms, 368 bands): 2.8 min (24 k-points, 12-point k-mesh for the optics, k·p interpolation between the k-points) and 3.6 min (36 k-points, 288-point k-mesh for the optics) on 16 vCPUs.", "Together these used 8.4 vCPU-hours."]}}